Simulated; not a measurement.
{"formula": "ScMg8Pt6", "space_group": "R-3", "property": "optical response and colour of a metal", "method": {"name": "r²SCAN", "program": "dft", "known_error": "In our tests on 21 metals, its reflectance near 633 nm missed the measured one by 4 percentage points in the median, but by 19 to 28 in copper, TiN and AuAl₂, and in an earlier test by 38 in VN."}, "notes": ["The spectrum is that of independent particles, without local fields or spin–orbit coupling. The free electrons' damping isn't calculated, but taken as 0.1 eV. The transitions between bands are smeared by 0.1 eV, and their lifetimes, which would smooth peaks and dips, are left out.", "A reflectance is a flat surface's at normal incidence, and the colour is that of its mirror reflection in daylight. They and ε are means over polarisations. The film is free-standing and has that mean ε, and the sunlight is AM1.5G. The sphere is far smaller than the wavelength, and a value for a range is a mean over photon energy. The dip is the lowest clear local minimum from 390 to 750 nm, and its place is only rough.", "The lowest plasmon is taken as the first energy at which ε₁ rises through zero with an ε₂ under 2, or under 5 if that zero is sharp."], "values": {"unscreened_plasma_energy_of_free_electrons_eV": 4.2, "polarisation_of_plasmon_and_onset": "none, as they are those of the mean ε", "lowest_plasmon_eV": null, "interband_onset_eV": null, "reflectance_percent": {"450 nm": 55, "550 nm": 51, "633 nm": 55, "650 nm": 57}, "permittivity_at_633_nm": {"ε1": -4.2, "ε2": 13}, "dip_in_reflectance": {"wavelength_nm": 570, "reflectance_percent": 51}, "interband_ε2": {"0.5 eV": 91, "0.75 eV": 50, "1 eV": 26, "1.25 eV": 22, "1.5 eV": 18, "2 eV": 12, "3 eV": 11, "5 eV": 4.1}, "plasmonic_quality_−ε1/ε2_at_633_nm": 0.34, "colour_CIELAB": {"L*": 77, "a*": 1, "b*": -2, "C*": 3}, "sunlight_absorbed_by_an_opaque_piece_percent": 36, "daylight_through_a_10_nm_film_percent": 31, "width_of_hyperbolic_range_eV": 0.0, "absorption_of_a_small_sphere_in_water_um2_per_um3": {"400 to 700 nm": 20, "700 to 1350 nm": 5.7}, "mean_interband_ε2_from_800_to_2500_nm": 37}, "structure": {"cell": {"a": 7.707, "c": 16.286}, "sites": [["Sc", "3a", 0, 0, 0], ["Mg", "6c", 0, 0, 0.3336], ["Mg", "18f", 0.0017, 0.3302, 0.216], ["Pt", "18f", 0.0004, 0.6677, 0.6155]], "relaxed_in": "r²SCAN", "starting_structure": "a calculated one from the Alexandria database"}, "ground_state": {"method": "r²SCAN", "program": "dft", "energy_above_hull_meV_per_atom": 61, "magnetic_order": "none"}, "notes_on_the_results": {"notes": ["The mean ε₁ first rises through zero at 8.87 eV, but with an ε₂ of 2.0 that is too damped to count as a plasmon. With such a loss a zero counts only if its width is under a fifth of its energy, and this one's width is 5.11 eV. The mean ε has no plasmon up to 24 eV.", "The mean ε₂ of the transitions between bands is already over 1 at 0.3 eV, the lowest energy that is looked at, so no onset is given.", "At 633 nm, depending on the polarisation, it reflects 52% across c and 60% along c, a contrast of 8 points.", "The absorption of a small sphere of it in water has no strong, clear peak between 0.5 and 5 eV, but rises to 105 μm² per μm³ by 5 eV. The sphere's plasmon needs ε₁ near −3.5 and a small ε₂.", "From 7.53 eV to 8 eV, the highest that is looked at, ε₁ is negative for one polarisation and positive for another, and that is the widest of several such stretches. But to count as hyperbolic it has to be larger in size than ε₂ in both, and no such range is 0.05 eV wide. Within that stretch it comes nearest at 7.99 eV, where ε is −0.31 + 2.5i across c and 0.35 + 2.5i along c."]}, "run_times": {"this_property": ["r²SCAN single point with independent-particle optics (15 atoms, 6×6×6 k-mesh, 220 bands, k·p interpolation between the k-points): 78 s on 16 vCPUs (Intel Xeon)."]}}